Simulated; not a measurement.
{"formula": "Fe6Zn2Ga", "space_group": "C2/m", "property": "electric field gradients and quadrupole couplings", "method": {"name": "r²SCAN", "program": "dft", "known_error": "In our tests on 74 crystals, none a known magnet or with a U, 83 quadrupole couplings lay typically 10% from the measured ones, but small ones can be far off, and in four salts with nearly degenerate d orbitals Fe's Mössbauer splittings were mostly 1.6 to 3 times too large."}, "notes": ["The gradients are for atoms at rest. Vzz is the tensor's principal value of largest size. A coupling is the size of eQVzz/h, for the isotope's tabulated quadrupole moment Q (Stone, IAEA, INDC(NDS)-0833, 2021). A site's number counts its element's sites in the structure's order.", "The gradients are those of the magnetic state, whose order, uneven filling of the orbitals or slight distortion can give a site a gradient or an asymmetry that the structure's symmetry forbids. Where it makes a site's atoms differ, the largest is given. An NQR line leaves out the hyperfine field of that order, which would split it.", "The remaining notes are on the crystal's structure and ground state.", "r²SCAN puts the magnetic metals Cr, Fe and Co too low in energy beside many of their compounds, so one that has been made can seem unstable, most of all where that element is among its competing phases.", "r²SCAN can give a metal moments that are too large, or that the real one lacks, and can choose the wrong order."], "caution": "Some of these results are doubtful; see the notes after them.", "structure": {"cell": {"a": 4.46, "b": 13.061, "c": 4.315, "beta": 117.57}, "sites": [["Fe", "4i", 0.3483, 0, 0.1732], ["Fe", "8j", 0.1592, 0.3328, 0.3348], ["Zn", "4g", 0, 0.1651, 0], ["Ga", "2c", 0, 0, 0.5]], "relaxed_in": "r²SCAN", "starting_structure": "a calculated one from the Alexandria database"}, "values": {"sites": {"Fe1": {"Vzz_1e21_V_per_m2": -0.62, "asymmetry": 0.97}, "Fe2": {"Vzz_1e21_V_per_m2": 3.22, "asymmetry": 0.68}, "Zn": {"Vzz_1e21_V_per_m2": -2.15, "asymmetry": 0.51, "isotope": "67Zn", "quadrupole_coupling_size_MHz": 6.33, "highest_NQR_line_MHz": 1.82}, "Ga": {"Vzz_1e21_V_per_m2": -4.1, "asymmetry": 0.14, "Vzz_axis": "towards a neighbouring Fe", "isotope": "69Ga", "quadrupole_coupling_size_MHz": 17.0, "highest_NQR_line_MHz": 8.51}}}, "ground_state": {"method": "r²SCAN", "program": "dft", "energy_above_hull_meV_per_atom": 88, "magnetic_order": "ferromagnetic"}, "notes_on_the_results": {"notes": ["By Löwdin's projections, Ga's p orbital along the axis of Vzz holds 1.02 electrons, and the two across it 1.04 each on average. These counts move charge from anions to cations, so they compare only between sites with like neighbours, and to about 0.03 electron. In our tests an imbalance of under 0.2 electron followed the gradient poorly.", "At Fe1, Fe2 and Zn, a coarser mesh of k-points may change the gradient by up to a quarter, or by 0.04 × 10²¹ V/m² where it is small.", "Where the asymmetry is near 1, Vzz's sign and axis say little."]}, "run_times": {"this_property": ["r²SCAN single point with electric field gradients, 2 runs (9 atoms, spin-polarised): 2.4 min (1,750 k-points) and 5.9 min (4,104 k-points) on 16 vCPUs (Intel Xeon).", "r²SCAN single point (9 atoms, 864 k-points, spin-polarised): 1.7 min on 16 vCPUs (Intel Xeon).", "Together these used 2.6 vCPU-hours."]}}